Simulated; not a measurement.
{"formula": "C8H4Cu3N7", "space_group": "C2/c", "property": "relaxed structure and formation energy", "method": {"name": "r²SCAN+rVV10", "program": "dft", "known_error": "On molecular and organic crystals with hydrogen in our tests, none with a Hubbard U, it put 14 formation energies 0.1 eV per atom below their measured enthalpies, and made volumes 5% too small, on average. Its competing phases and elements may have used any of our builds. Put on one zero, their energies agreed within 0.13 meV per atom in nine of ten, but about one magnetic run in fifty ended in another state."}, "notes": ["The hull is built from a list of measured and predicted phases of these elements, in the same method. Most of those were relaxed by a learned potential and then loosely by DFT, which in a few left the potential's cell as it was.", "In our tests the cohesive energies of 22 transition metals missed by 0.4 eV per atom on average, and a compound carries its elements' errors in proportion.", "An organic compound can lie far above the hull and still keep, since its bonds change only over high barriers.", "The groups are judged by their atoms' distances, and leave out bonds to metals.", "A label such as Cu1 counts that element's sites, in the structure's order.", "The formation energy is relative to fcc Cu, graphite, N₂ molecules and H₂ molecules.", "Our list of phases has no other structure of this formula, so none was compared.", "The gap in r²SCAN+rVV10 is typically 20 to 30% too narrow, by our tests."], "caution": "Some of these results are doubtful; see the notes after them.", "structure": {"cell": {"a": 12.019, "b": 11.785, "c": 8.58, "beta": 128.43}, "sites": [["Cu", "4e", 0, 0.0535, 0.25], ["Cu", "8f", 0.1824, 0.0973, 0.9064], ["C", "4e", 0, 0.4594, 0.25], ["C", "4e", 0, 0.5831, 0.25], ["C", "8f", 0.0729, 0.2814, 0.4211], ["C", "8f", 0.0759, 0.3986, 0.4276], ["C", "8f", 0.1495, 0.0145, 0.5367], ["N", "4e", 0, 0.2225, 0.25], ["N", "8f", 0.0688, 0.2451, 0.8232], ["N", "8f", 0.1148, 0.3519, 0.8735], ["N", "8f", 0.1767, 0.0543, 0.6827], ["H", "8f", 0.1308, 0.2317, 0.5566], ["H", "8f", 0.1372, 0.4415, 0.5699]], "relaxed_in": "r²SCAN+rVV10", "before_relaxation": {"source": "a measured one from the Crystallography Open Database", "space_group": "C2/c", "cell": {"a": 12.482, "b": 11.883, "c": 8.799, "beta": 129.47}, "sites": [["Cu", "4e", 0, 0.0549, 0.25], ["Cu", "8f", 0.1835, 0.0974, 0.9102], ["C", "4e", 0, 0.4603, 0.25], ["C", "4e", 0, 0.5842, 0.25], ["C", "8f", 0.0704, 0.2842, 0.4186], ["C", "8f", 0.0734, 0.4002, 0.4251], ["C", "8f", 0.1499, 0.0132, 0.5436], ["N", "4e", 0, 0.2247, 0.25], ["N", "8f", 0.0675, 0.2456, 0.8216], ["N", "8f", 0.1132, 0.3523, 0.8714], ["N", "8f", 0.1735, 0.0505, 0.6828], ["H", "8f", 0.1195, 0.2449, 0.5368], ["H", "8f", 0.1239, 0.4377, 0.5451]]}}, "values": {"formation_energy_eV_per_atom": 0.154, "energy_above_hull_meV_per_atom": 265, "cohesive_energy_eV_per_atom": 5.16, "band_gap_eV": 1.89, "gap_is_direct": false, "least_direct_gap_eV": 1.91, "density_g_per_cm3": 2.71, "volume_Å3_per_atom": 10.82, "magnetic_order": "none", "covalent_groups_of_non_metals_per_formula_unit": {"C6H4N5": 1, "CN": 2}, "dimensions_of_bonding": 3, "is_polar": false, "nearest_neighbours_Å": {"C–H": 1.08, "C–N": 1.18, "N–N": 1.32, "C–C": 1.38, "Cu–C": 1.92, "Cu–N": 1.94}, "neighbours": {"Cu1": "3 N (1 at 1.99 and 2 at 2.83 Å), 2 C at 2.00 Å and 2 Cu at 2.47 Å [2 more N at 2.91 Å]", "Cu2": "1 C at 1.92 Å, 3 N (1 at 1.94, 1 at 2.04 and 1 at 2.05 Å) and 1 Cu at 2.47 Å [CuCN₃ tetrahedron, angles 103 to 120°]", "C1": "3 C (2 at 1.39 and 1 at 1.46 Å)", "C2": "2 N at 1.34 Å and 1 C at 1.46 Å", "C3": "1 H at 1.08 Å, 1 N at 1.34 Å and 1 C at 1.38 Å (N–C–C 123°)", "C4": "1 H at 1.08 Å and 2 C at 1.38 and 1.39 Å (C–C–C 119°)", "C5": "1 N at 1.18 Å and 2 Cu at 1.92 and 2.00 Å", "N1": "2 C at 1.34 Å (118° apart) and 1 Cu at 1.99 Å", "N2": "2 N at 1.32 and 1.33 Å (109° apart) and 1 Cu at 2.05 Å", "N3": "1 N at 1.33 Å, 1 C at 1.34 Å (N–N–C 106°) and 1 Cu at 2.04 Å", "N4": "1 C at 1.18 Å and 2 Cu at 1.94 and 2.83 Å", "H1 and H2": "1 C at 1.08 Å"}, "lowest_mixture_of_other_formulas": [{"formula": "C3H6N6", "space_group": "P2_1/c", "share_of_atoms": 0.455, "formation_energy_eV_per_atom": -0.23}, {"formula": "C", "share_of_atoms": 0.273}, {"formula": "N2", "space_group": "P4_2/mnm", "share_of_atoms": 0.136, "formation_energy_eV_per_atom": -0.047, "structure_is_from": "the Materials Project"}, {"formula": "Cu", "share_of_atoms": 0.136}], "energy_above_that_mixture_meV_per_atom": 265}, "measured": ["Measured at 298 K: a = 12.482 Å, b = 11.883 Å, c = 8.799 Å and β = 129.47° (Meng et al., Acta Crystallographica C, 2012; COD 2018527). The relaxed volume is 5.5% smaller. In the measured cell, the relaxed fractional coordinates put every atom but H within 0.07 Å of its measured place, and every H within 0.21 Å. A measured place of H is often rough, above all where it was found with X-rays, which hardly see H and put it too near the atom that it is bonded to. One C atom's nearest N in the measured crystal lies at 1.15 Å, and in the relaxed one those two lie 1.18 Å apart. Either the calculation or the measurement may be at fault, since published coordinates are often much less sure than the cell.", "Measured: volume 11.45 Å³/atom (298 K, diffraction)."], "notes_on_the_results": {"notes": ["DFT reaches this structure both by itself and after a learned potential has taken the relaxation's first steps. No distortion of lower symmetry was looked for, except any that an order of spins or orbitals brings, so the crystal may be unstable against one.", "Its volume ends 6% smaller than in the measured structure from which it began.", "Through its 3 N, Cu1 shares corners with 2 Cu (Cu–N–Cu 59°). Through its 3 N, Cu2 shares a corner with 1 Cu (Cu–N–Cu 59°). That count leaves out C.", "No moments survive from a start with parallel spins.", "The band gap is indirect, from a point near k = (0.25, 0, −0.44) to a point near k = (0.52, 0, −0.16). The least direct gap lies at a point near k = (0.13, 0, −0.44). Here k is in the reciprocal axes of the conventional cell."]}, "run_times": {"relaxation_and_ground_state": ["The learned potential PET-MAD, first guess at the structure, which DFT may not use (44 atoms): 18 s on 4 vCPUs (AMD EPYC).", "r²SCAN+rVV10 single point, 3 runs (44 atoms): from 14 s (3×3×3 k-mesh, spin-polarised) to 15 s (105 k-points) on 16 vCPUs (AMD EPYC), summing to 43 s.", "r²SCAN+rVV10 relaxation, 2 runs (44 atoms): 19 s (16 k-points, 9 steps) and 23 s (3×3×3 k-mesh, 10 steps) on 16 vCPUs (AMD EPYC).", "r²SCAN+rVV10 single point with band energies, 3 runs (44 atoms, 3×3×3 k-mesh): from 15 s (bands at 31 k-points) to 22 s (bands at 75 k-points) on 16 vCPUs (AMD EPYC), summing to 52 s.", "Together these used 38 vCPU-minutes."]}}